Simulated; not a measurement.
{"formula": "AgGaIBr3", "space_group": "P1", "property": "electric field gradients and quadrupole couplings", "method": {"name": "r²SCAN+rVV10", "program": "dft", "known_error": "In our tests on 74 crystals, 83 quadrupole couplings of various elements lay typically 10% from the measured ones, and within 25% four times in five, though small ones can be far off."}, "notes": ["The gradients are for atoms at rest. Vzz is the tensor's principal value of largest size. A coupling is the size of eQVzz/h, for the isotope's tabulated quadrupole moment Q (Stone, IAEA, INDC(NDS)-0833, 2021). A site's number counts its element's sites in the structure's order.", "Spin–orbit coupling is left out, which can move the gradients at and beside I. In our tests it moved some heavy elements' by next to nothing, and Bi's in Bi₂Se₃ by over half.", "The remaining notes are on the crystal's structure and ground state.", "r²SCAN+rVV10 puts Cu's and Ag's filled d levels too high, so such a compound's gap is typically 1 to 2 eV too narrow, and can close.", "With spin–orbit coupling a gap in r²SCAN+rVV10 is usually too narrow, so it needn't be nearer the real one than the gap without."], "structure": {"cell": {"a": 6.004, "b": 5.987, "c": 6.795, "alpha": 113.6, "beta": 114.41, "gamma": 91.96}, "sites": [["Ag", "1a", 0, 0, 0], ["Ga", "1a", 0.2577, 0.7558, 0.4979], ["I", "1a", 0.8548, 0.4097, 0.249], ["Br", "1a", 0.1723, 0.1188, 0.7347], ["Br", "1a", 0.3896, 0.852, 0.2535], ["Br", "1a", 0.5792, 0.6228, 0.7349]], "relaxed_in": "r²SCAN+rVV10", "starting_structure": "a calculated one from the Open Quantum Materials Database"}, "values": {"sites": {"Ag": {"Vzz_1e21_V_per_m2": -2.17, "asymmetry": 0.32}, "Ga": {"Vzz_1e21_V_per_m2": 0.79, "asymmetry": 0.23, "isotope": "69Ga", "quadrupole_coupling_size_MHz": 3.27, "highest_NQR_line_MHz": 1.65}, "I": {"Vzz_1e21_V_per_m2": 53.1, "asymmetry": 0.68, "isotope": "127I", "quadrupole_coupling_size_MHz": 883, "highest_NQR_line_MHz": 246}, "Br1": {"Vzz_1e21_V_per_m2": 34.7, "asymmetry": 0.52, "Vzz_axis": "towards a neighbouring Ga", "isotope": "79Br", "quadrupole_coupling_size_MHz": 259, "highest_NQR_line_MHz": 135}, "Br2": {"Vzz_1e21_V_per_m2": 33.8, "asymmetry": 0.62, "Vzz_axis": "towards a neighbouring Ga", "isotope": "79Br", "quadrupole_coupling_size_MHz": 252, "highest_NQR_line_MHz": 134}, "Br3": {"Vzz_1e21_V_per_m2": 35.2, "asymmetry": 0.55, "Vzz_axis": "towards a neighbouring Ga", "isotope": "79Br", "quadrupole_coupling_size_MHz": 263, "highest_NQR_line_MHz": 138}}}, "ground_state": {"method": "r²SCAN+rVV10", "program": "dft", "energy_above_hull_meV_per_atom": 1, "magnetic_order": "none"}, "notes_on_the_results": {"notes": ["By Löwdin's projections, Br1's p orbital along the axis of Vzz holds 1.57 electrons, and the two across it 1.89 each on average; Br2's p orbital along the axis of Vzz holds 1.57 electrons, and the two across it 1.89 each on average; Br3's p orbital along the axis of Vzz holds 1.56 electrons, and the two across it 1.89 each on average. These counts move charge from anions to cations, so they compare only between sites with like neighbours, and to about 0.03 electron. In our tests such counts followed large changes of a gradient, but not always those of about 10%."]}, "run_times": {"this_property": ["r²SCAN+rVV10 single point with electric field gradients (6 atoms, 216 k-points): 7 s on 16 vCPUs (AMD EPYC).", "r²SCAN+rVV10 single point (6 atoms, 216 k-points): 12 s on 16 vCPUs (AMD EPYC).", "Together these used 5.1 vCPU-minutes."]}}